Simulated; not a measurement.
{"formula": "KAsOF4", "space_group": "P2_1/c", "property": "lattice thermal conductivity", "of": {"temperature_K": 300}, "method": {"name": "the phonons' Boltzmann equation with three-phonon, four-phonon and isotope scattering, and wave-like tunnelling between branches, on forces from r²SCAN", "program": "The DFT code, phono3py 4.13 and FourPhonon 1.3, with our own scripts for the force constants", "known_error": "In our tests near 300 K, some in PBEsol, crystals that were too anharmonic for this method or had imaginary modes came out at 0.3 to 4 times the measured value."}, "notes": ["Wavevectors q are in the reciprocal axes of the conventional cell.", "The remaining notes are on the crystal's structure and ground state.", "The gap of a halide in r²SCAN is typically 25 to 35% too narrow, by our tests."], "caution": "Some of these results are doubtful; see the notes after them.", "structure": {"cell": {"a": 5.148, "b": 5.732, "c": 14.287, "beta": 109.79}, "sites": [["K", "4e", 0.1566, 0.1315, 0.1504], ["As", "4e", 0.4808, 0.1207, 0.418], ["O", "4e", 0.3111, 0.1112, 0.5088], ["F", "4e", 0.2455, 0.5789, 0.8367], ["F", "4e", 0.2845, 0.6585, 0.52], ["F", "4e", 0.2681, 0.157, 0.8481], ["F", "4e", 0.3426, 0.6116, 0.1684]], "relaxed_in": "r²SCAN", "starting_structure": "a measured one from the Crystallography Open Database"}, "values": {"conductivity_W_per_m_K": null}, "ground_state": {"method": "r²SCAN", "program": "dft", "energy_above_hull_meV_per_atom": 0, "magnetic_order": "none"}, "notes_on_the_results": {"notes": ["The conductivity isn't settled, since at 300 K the calculated widths of its phonons are on average 9.8% of their frequencies, and we trust this perturbation theory only up to 8%. Without four-phonon scattering, whose calculated rates are unsure once they are so high, the mean width would be 3.5%. The fitted force constants give no imaginary phonon.", "The solution itself came to 0.58 W/(m K), as a mean over directions. That and the figures below may be far off, and count as no values. In our tests, crystals that were too anharmonic mostly came out at 0.4 to 0.9 times their measured conductivities, but CuI at 4 times. The force constants were fitted to the forces in 70 randomly displaced supercells, with Born charges found by perturbation theory with r²SCAN.", "By direction, the solution came to 0.45 W/(m K) along a, 0.63 along b and 0.65 along c.", "The heat capacity is 2.28 MJ/(m³ K). In displacements as large as classical thermal motion's, the cubic forces are 15% of the harmonic ones. The strongest bonds set that figure, which says little of a loosely held atom. Over all the modes, most of which carry little heat, the phonons' widths are on average 9.8% of their frequencies, and would be 3.5% without four-phonon scattering. Four-phonon collisions make 35% of the scattering of those that carry the heat.", "Half of the heat is carried by phonons below 32 cm⁻¹, and nine tenths below 382, in a spectrum that reaches 764 and whose widest gap runs from 190 to 242. Half is carried by free paths of over 5.2 nm, in modes that hold 0.79% of the heat capacity. Half is carried by phonons that are faster than 1.7 km/s, and half by those that live longer than 2.9 ps. These medians follow whichever modes still carry the heat, so more scattering can raise them.", "By frequency, in steps of 100 cm⁻¹ from zero, the shares of the heat are 80, 5, 0, 6, 1, 1 and 4%, with 3% above 700. By branch, counted from the lowest at each wavevector, the first 6 carry 26, 27, 11, 4, 5 and 1%, and the other 78 together 26%.", "These are the 8 modes with the largest shares of the heat on this mesh of 189 wavevectors, each with its number of equivalent wavevectors, its frequency, speed and lifetime, and their joint share: branch 2 at q = (0, 0, 1/3), ×2, 16 cm⁻¹, 1.9 km/s, 18 ps, 4.6%; branch 2 at q = (1/9, 1/7, 0), ×4, 22 cm⁻¹, 2.5 km/s, 5.5 ps, 4.2%; branch 1 at q = (0, 1/7, 0), ×2, 14 cm⁻¹, 1.7 km/s, 12 ps, 2.5%; branch 1 at q = (0, 0, 1/3), ×2, 12 cm⁻¹, 1.5 km/s, 16 ps, 2.4%; branch 1 at q = (1/9, 1/7, 0), ×4, 17 cm⁻¹, 2.0 km/s, 4.8 ps, 2.2%; branch 1 at q = (0, 1/7, 1/3), ×4, 20 cm⁻¹, 2.1 km/s, 3.9 ps, 2.1%; branch 2 at q = (0, 1/7, 0), ×2, 20 cm⁻¹, 2.3 km/s, 5.4 ps, 2.1%; branch 5 at q = (0, 1/7, 1/3), ×4, 39 cm⁻¹, 2.5 km/s, 2.7 ps, 2.1%. The modes nearest Γ also stand for the longer waves that the mesh misses, so their shares, and those of the lowest frequencies, depend on the mesh. The four-phonon rates are sampled at random, so the lifetime and share of a mode that is scattered mostly that way can be far off.", "It would be 58% higher without four-phonon scattering, the same with one isotope of each element, and the same by relaxation times. Tunnelling between modes gives 49% of it, or 0.28 W/(m K), which is left out of the shares of the heat above. Our own correction for the longest sound waves, which phono3py's mesh samples poorly, gives 9% of the conductivity. In grains of 100 nm, whose walls scatter every phonon, it is 0.56 W/(m K), or 97% as much. That includes 0.28 W/(m K) of tunnelling, which was calculated again with the walls' scattering added to the modes' widths. Of the heat in those grains, tunnelling aside, half is carried below 33 cm⁻¹ and nine tenths below 441, and the lowest three branches carry 61%. With tunnelling, the conductivity within such a grain is 0.44 W/(m K) along a, 0.61 along b and 0.61 along c. Tunnelling isn't calculated again for the mean values without four-phonon scattering and with one isotope of each element, but is held at 0.28 W/(m K).", "By the fitted force constants, the lowest optical mode at Γ is 29 cm⁻¹, moving the atoms mostly along a, with 39% of its kinetic energy on As, 36% on F and 16% on K; and the lowest mode of the waves that double the cell, at q = (0, 0, 1/2), is 18 cm⁻¹, moving the atoms mostly along a, with 37% of its kinetic energy on F, 37% on As and 18% on K. Under 40 cm⁻¹ the fit can be off by tens of cm⁻¹, and can hide a weak instability. A mode can be low because its atoms are heavy, so these shares needn't show which atom is held most loosely.", "At 300 K its phonons are strongly damped. Heat then also shifts their frequencies, which is left out, and can change the value by a third or more.", "A separate calculation of its harmonic spectrum, by frozen waves, found no imaginary mode at its own wavevectors."]}, "run_times": {"this_property": ["Drawing of randomly displaced supercells: 3 s on 4 vCPUs (Intel Xeon).", "r²SCAN single point, 66 runs: from 8 s (140 atoms, 1 k-point) to 36 s (140 atoms, 6 k-points) on 16 vCPUs, summing to 17 min.", "r²SCAN single point, 8 runs (84 atoms, 2 k-points): 18 to 19 s each on 4 vCPUs, summing to 2.4 min.", "r²SCAN DFPT permittivity and Born charges with their ground state (28 atoms, 24 k-points, further k-points of its own for the field's response): 24 s on 16 vCPUs (AMD EPYC).", "phono3py and FourPhonon, phonon Boltzmann transport with three-phonon scattering and randomly sampled four-phonon processes, after a fit of force constants to given forces (28 atoms, 189 three-phonon q-points): 8.8 min on 16 vCPUs (AMD EPYC).", "Together these used 7.3 vCPU-hours."]}}